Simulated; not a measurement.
{"formula": "Cd2SnGeP4", "space_group": "I-4", "property": "point defect", "of": {"defect": "In on Cd's site", "site": ["Cd", "2a", 0, 0, 0]}, "method": {"name": "r²SCAN supercell at one k-point, searched from several starting structures in PBEsol, corrected for its size, and set against HSE06's band edges", "program": "VASP 6.6.1, with our DFT code for the band edges and the permittivity, and pydefect 0.10.1 for the correction", "known_error": "Twenty donors' levels were 0.15 eV from measured ones on average, but the seven deeper than 0.1 eV were 0.4 off and the worst 1.4; formation energies were 0.5 eV off for Schottky and Frenkel pairs, nearly all in halides, and a like calculation of neutral oxygen vacancies was 0.8 eV off."}, "notes": ["Only the nearest neighbours are listed, so longer bonds may be left out."], "caution": "Some of these results are doubtful; see the notes after them.", "values": {"host_band_gap_eV": 1.4, "stable_charges": [1, 0], "further_charges_may_be_stable": true, "transition_levels": [{"charges": "+1/0", "above_valence_band_eV": 1.39, "below_conduction_band_eV": 0.01, "kind": "shallow donor"}], "formation_energy_with_fermi_level_at_valence_band_top_eV": {"+1": -0.71, "0": 0.68}, "formation_energy_with_fermi_level_in_mid_gap_eV": -0.01, "growth_for_these_energies": {"favours_the_defect": "most", "chemical_potentials_from_elements_at_0_K_eV": {"In": -0.68, "Cd": -0.54}, "in_equilibrium_with": ["solid CdSnP₂ from the Materials Project", "solid InP from the Materials Project", "solid SnP from our own calculations"]}}, "structure": {"cell": {"a": 5.845, "c": 11.227}, "sites": [["Cd", "2a", 0, 0, 0], ["Cd", "2c", 0, 0.5, 0.25], ["Sn", "2b", 0, 0, 0.5], ["Ge", "2d", 0, 0.5, 0.75], ["P", "8g", 0.2293, 0.2649, 0.6309]], "relaxed_in": "r²SCAN", "starting_structure": "a calculated one from the Open Quantum Materials Database"}, "ground_state": {"method": "r²SCAN", "program": "our DFT code", "energy_above_hull_meV_per_atom": 4, "magnetic_order": "none"}, "notes_on_the_results": {"notes": ["Charges from +1 to −1 were calculated, in a supercell of 48 atoms whose images lie 10.8 Å apart. There, at one mean-value k-point, away from Γ, VASP relaxed eleven defect structures with PBEsol, and then, with r²SCAN, the best at each charge that the defect held. A relaxation stops, often at its first step in the second functional, once it is predicted to gain under 4 meV more in the first or 8 meV in the second, and that gain is counted. One that runs out of steps may have up to 50 meV left. The size correction (after Kumagai and Oba) uses a static permittivity of 13.4. Of two sites it is on the one that is lowest at a charge of +1, by 0.05 eV in PBEsol. Its other charges were started only there, and on another site its levels may differ.", "Aligned by the mean electrostatic potential, HSE06's valence-band top lies 0.25 eV below r²SCAN's, and its conduction-band bottom 0.13 eV above r²SCAN's, whose gap is 1.01 eV with the supercell's settings. These values leave out spin–orbit coupling, which hardly changes the ground state's gap. Unless it is said below, a deep level stays put while those edges move, so its depth changes by that edge's shift.", "The level (+1/0) is shallow: no deeper state of its electron was found by a search that began in PBEsol, and a hydrogen-like model with a calculated band mass of 0.11 free-electron masses binds it by under 0.01 eV.", "At a charge of +1, it has 4 P at 2.55 Å, where Cd had 4 P at 2.56 Å.", "These energies put the crystal 4 meV per atom above its competing phases of other formulas, which is within the functional's error, so it is taken as level with them, which narrows the chemical potentials' range or fixes them.", "At a charge of −1 the extra electrons spread widely from each of the search's usual starting structures that settled in PBEsol, whose conduction band lies too low. So three distorted starting structures were relaxed again at a k-point where that band lies 0.23 eV higher. None gave a settled structure with those electrons localised in the gap. A DX centre isn't ruled out.", "With the Fermi level at the valence-band top, the formation energy is 3.30 eV at a charge of −1. By these runs that charge is never stable, and in a larger cell the defect may not keep it.", "With the Fermi level less than 0.71 eV above the valence-band top its energy is below zero, so it would form until it had pushed the Fermi level back.", "The remaining notes are on the crystal's structure and ground state.", "At its size, the gap in r²SCAN is typically 20 to 40% too narrow, by our tests, and can be under half the real one."]}, "run_times": {"this_property": ["Our DFT code, r²SCAN single point (8 atoms, 4×4×4 k-mesh): 6 s on 4 vCPUs (Intel Xeon 6975P-C).", "Our DFT code, HSE06 single point with band energies (8 atoms, 75 k-points, bands at 3 k-points): 63 s on 16 vCPUs (AMD EPYC).", "Our DFT code, r²SCAN single point with band energies (8 atoms, 5×5×5 k-mesh, bands at 4 k-points): 11 s on 4 vCPUs (AMD EPYC).", "Our DFT code, r²SCAN DFPT Γ-point phonons, permittivity and Born charges with their ground state (8 atoms, 128 k-points, further k-points of its own for the field's response): 97 s on 16 vCPUs (AMD EPYC).", "pydefect, finite-size charge corrections, 11 runs: 2 s each on 4 vCPUs (Intel Xeon), summing to 22 s.", "Its runs, timed or not, include those on the perfect crystal, and any on an element, but not those behind its hull of competing phases."]}}